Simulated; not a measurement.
{"step": "H in the O vacancy + H on a nearby anion → the vacancy + H₂, in a cell of charge +2", "site": "a vacancy of O", "place": "1.2 Å into the amorphous HfO₂ from interface 2, amorphous In₃GaZn₂O₈ over amorphous HfO₂", "stack": "amorphous HfO₂ on amorphous In₃GaZn₂O₈", "series": ["the reactions of one O vacancy (at O204, a vacancy of O) in a stack of amorphous HfO₂ on amorphous In₃GaZn₂O₈, by the reagent", "the step H in the O vacancy + H on a nearby anion → the vacancy + H₂, in a cell of charge +2, at the O vacancy of amorphous HfO₂ in a stack of amorphous HfO₂ on amorphous In₃GaZn₂O₈, by its depth at interface 2, amorphous In₃GaZn₂O₈ over amorphous HfO₂", "H in the O vacancy + H on a nearby anion → the vacancy + H₂, in a cell of charge +2, at the vacancy that O204 leaves in a stack of amorphous HfO₂ on amorphous InGa₃Zn₂O₈, and in stacks made from the same glass, by the channel's share of In among In and Ga"], "model": "The clean cell has 260 atoms and is 11.0 × 11.0 Å in the plane. It repeats 14 Å of amorphous In₃GaZn₂O₈ and 12 Å of amorphous HfO₂, with no vacuum. The periodic stack has 14 Å of amorphous In₃GaZn₂O₈ and 12 Å of amorphous HfO₂, with two abrupt interfaces and no hydrogen. Both glasses were melted and quenched together, with walls to keep their cations from mixing, on the learned potential NEP89, and then annealed on the learned potential PET-MAD, while a restraint kept the layers from polarising along the normal. This one was chosen from 8 that r²SCAN relaxed, by their energies, gaps, built-in fields and odd coordinations. It was quenched as InGaZnO₄, and In then replaced half of the Ga, evenly in depth and on the sites with more neighbours. r²SCAN aged it by keeping whichever of 812 local disturbances lowered it, and relaxed its atoms and its period at a fixed area. The glass rearranged on that replacement, with atoms moving by up to 2.3 Å, so a site may have other neighbours than in the InGaZnO₄ stack. The disorder of so small a cell leaves a built-in field of about 0.4 V/nm in the amorphous In₃GaZn₂O₈, in r²SCAN. It is one model of many possible local structures.", "method": "Plane-wave PAW DFT in our DFT code, with waves that fade out about a cutoff of 510 eV and end at 561, the one k-point (¼, ¼, ¼) and 0.01 eV of Gaussian smearing. A model of springs sketched routes for this step, with its possible partners and the sides from which they meet. A learned potential followed those, and proposed 4 routes. The meta-GGA r²SCAN took a single point at each one's top, and relaxed the ends of each, with all atoms free in a fixed lattice. It ran a climbing-image nudged elastic band of five inner images on 2 of them, and the one with about the lowest top is given, with a preference for the named bonds and for low ends. That path dipped under an end, so it was run again from the dip. The screened hybrid HSE06 then relaxed that route's ends and band again. The values in the double range-separated hybrid HISS are single points on HSE06's structures. A charge's periodic images are removed by this study's own solution of Komsa and Pasquarello's model for layered dielectrics. A band edge is the bulk's in the same functional, lined up by the potential in its layer. Every functional's start, top and end were solved with a search for lower electronic states. This is one step at one site of one model, and another mechanism can be lower. The energies have no vibrations, tunnelling or temperature.", "known_errors": "Against 10 measured activation energies of H₂'s reaction with dangling bonds and of the H's loss, with zero-point terms, HSE06 was 0.35 eV off on average (16% of their size). That missed our marks, but beat predicting no change between like cases. The others' mean misses were: HISS 0.36 eV (17%), r²SCAN 0.39 eV (18%). At the Si and Ge of a channel, its barriers counted from H₂ in the gas were on average 0.33 eV too low (21%), and its energies to free an H atom 0.48 eV too high (18%). Some of the measured barriers count from H₂ dissolved in the oxide, which could move that first error by 0.1 eV (6%) either way. Those are all in Si, SiGe, SiC or SiO₂, and no other material's, passivant's or step's energy was checked. In 162 cases drawn at random, a wider search from another seed found a top over 0.1 eV lower in r²SCAN for 11, by up to 1.05 eV (65% of its barrier). In 124 cases, VASP's r²SCAN barrier on the same structures differed by 0.01 eV on average (0.9%).", "notes": ["In HSE06 and r²SCAN the program warned that an end may lie above its minimum, which would make the barrier from it too low.", "In HSE06 and r²SCAN an atom over 5 Å away moves by over 0.4 Å between the ends, so the energies may include a change in the stack itself.", "In r²SCAN another route's start, with the reactants placed otherwise, lies 0.17 eV under this one's, so the barrier from there is that much higher."], "conventions": "The reaction energy is the end's less the start's. Each is this route's own local minimum, with the reactants or the products side by side, and their lowest form can lie well under it. Atoms keep their numbers in the clean stack, but for added ones and the site's own H, which follow those, and z runs across the layers. Each near atom is given in one periodic image, so a bond may cross the cell's edge. An IAO charge is an atom's charge in our DFT code's intrinsic atomic orbitals. This thin cell's gap is wider than the bulk's, so it can hold a carrier on atoms that it would leave in a thick layer.", "bonds_in_HSE06": {"broken": ["Zn44–O186", "Zn53–H261", "O98–Hf169", "O99–H262", "Hf162–H261", "Hf172–O201", "Hf177–O214", "Hf178–O252"], "formed": ["Zn44–O77", "Zn49–O98", "Zn53–O186", "O87–Hf177", "O99–Hf149", "O99–Hf162", "Hf159–O214", "Hf166–O194", "H261–H262"]}, "barrier_eV": {"HSE06": 0.72, "HISS": 0.78, "r²SCAN": 0.55}, "reverse_barrier_eV": {"HSE06": 0.34, "HISS": 0.28, "r²SCAN": 0.43}, "reaction_energy_eV": {"HSE06": 0.38, "HISS": 0.51, "r²SCAN": 0.12}, "agreement_of_the_functionals": {"spread_of_the_barrier": "0.23 eV, or 32% of HSE06's barrier", "all_give_the_reaction_energy_one_sign": true}, "paths": {"HSE06": {"distance_along_it_angstrom": [0.0, 0.91, 1.61, 2.42, 3.19, 4.1, 5.04], "uncorrected_energy_eV": [0.0, 0.02, 0.02, 0.7, 0.59, 0.48, 0.39], "lengths_angstrom": {"Zn44–O77": [3.34, 3.33, 3.23, 3.08, 2.88, 2.56, 2.17], "Zn44–O186": [1.99, 2.0, 2.02, 2.06, 2.13, 2.3, 2.61], "Zn49–O98": [3.09, 3.09, 3.12, 3.11, 2.95, 2.18, 2.09], "Zn53–O186": [3.42, 3.39, 3.25, 2.75, 2.35, 2.2, 2.09], "Zn53–H261": [1.69, 1.69, 1.72, 2.09, 2.3, 2.39, 2.43], "O87–Hf177": [3.05, 2.34, 2.18, 2.18, 2.17, 2.16, 2.14], "O98–Hf169": [2.24, 2.24, 2.25, 2.3, 2.51, 3.09, 3.15], "O99–Hf149": [3.04, 3.02, 3.0, 2.88, 2.4, 2.31, 2.4], "O99–Hf162": [3.36, 3.35, 3.13, 2.99, 2.82, 2.54, 2.29], "O99–H262": [0.97, 0.97, 0.98, 1.48, 1.97, 2.13, 2.52], "Hf145–H261": [3.05, 3.07, 2.98, 3.08, 2.94, 2.87, 2.86], "Hf159–O214": [3.41, 3.08, 2.83, 2.84, 2.83, 2.83, 2.83], "Hf162–H261": [2.14, 2.15, 2.21, 2.29, 2.45, 2.55, 2.76], "Hf166–O194": [3.14, 2.91, 2.75, 2.73, 2.71, 2.64, 2.54], "Hf172–O201": [2.81, 3.03, 3.1, 3.1, 3.11, 3.12, 3.13], "Hf177–O214": [2.25, 2.92, 3.29, 3.29, 3.3, 3.33, 3.36], "Hf178–O252": [2.69, 2.87, 2.95, 2.96, 2.97, 2.99, 3.02], "H261–H262": [1.56, 1.54, 1.48, 0.85, 0.76, 0.75, 0.75]}}, "r²SCAN": {"distance_along_it_angstrom": [0.0, 0.85, 1.6, 2.34, 3.18, 4.04, 4.86], "uncorrected_energy_eV": [0.0, 0.0, -0.01, 0.54, 0.38, 0.22, 0.13], "lengths_angstrom": {"Zn44–O77": [3.34, 3.33, 3.21, 3.08, 2.84, 2.47, 2.16], "Zn44–O186": [1.99, 1.99, 2.02, 2.06, 2.14, 2.35, 2.59], "Zn49–O98": [3.06, 3.07, 3.08, 3.07, 2.86, 2.18, 2.08], "Zn53–O186": [3.42, 3.4, 3.25, 2.79, 2.33, 2.19, 2.1], "Zn53–H261": [1.67, 1.66, 1.7, 2.03, 2.31, 2.4, 2.43], "O87–Hf177": [3.02, 2.36, 2.17, 2.16, 2.16, 2.15, 2.14], "O98–Hf169": [2.27, 2.26, 2.3, 2.36, 2.6, 3.1, 3.15], "O99–Hf149": [2.96, 2.95, 2.9, 2.75, 2.37, 2.34, 2.42], "O99–Hf162": [3.29, 3.26, 3.04, 2.9, 2.69, 2.43, 2.27], "O99–H262": [0.98, 0.98, 0.99, 1.44, 2.0, 2.17, 2.53], "Hf145–H261": [3.03, 3.03, 3.0, 3.12, 2.9, 2.85, 2.87], "Hf159–O214": [3.4, 3.09, 2.81, 2.82, 2.82, 2.82, 2.82], "Hf162–H261": [2.15, 2.16, 2.23, 2.3, 2.46, 2.58, 2.79], "Hf166–O194": [3.09, 2.86, 2.67, 2.65, 2.61, 2.55, 2.47], "Hf172–O201": [2.8, 3.0, 3.09, 3.1, 3.11, 3.12, 3.13], "Hf177–O214": [2.26, 2.88, 3.3, 3.31, 3.32, 3.34, 3.37], "Hf178–O252": [2.71, 2.87, 2.97, 2.98, 2.99, 3.01, 3.04], "H261–H262": [1.57, 1.55, 1.45, 0.87, 0.76, 0.75, 0.75]}}}, "hydrogen's_vibrations_in_r²SCAN": {"moving_atoms_with_all_others_held": ["H261", "H262"], "harmonic_modes_per_cm": {"start": [621, 758, 813, 933, 1568, 3265], "top": ["16i", 487, 706, 1114, 1440, 2495], "end": [255, 409, 447, 528, 545, 4245]}, "zero_point_energy_to_add_eV": {"barrier": {"H": -0.106, "D": -0.075}, "reverse_barrier": {"H": -0.011, "D": -0.008}, "reaction_energy": {"H": -0.095, "D": -0.067}}}, "rates": {"about": "Estimates as (kT/h) exp(−barrier/kT), with any zero-point term above, and with no entropy or tunnelling. They are for atoms that already lie as at that end, so the supply of a reactant isn't in them. A barrier under 0.15 eV has none, nor has a path with no top between its ends, or an end that is held or that lies over a dip. The isotope ratio is from the harmonic partition functions of the modes above. An error of 0.1 eV is a factor of 18 at 125 °C, and of 6 at 400 °C.", "forward at 125 °C": {"log10_per_second": {"HSE06": 5.1, "HISS": 4.4, "r²SCAN": 7.3}, "spread_in_decades": 2.9, "rate_over_that_with_D_for_every_moving_H": 2.6}, "forward at 400 °C": {"log10_per_second": {"HSE06": 8.6, "HISS": 8.1, "r²SCAN": 9.8}, "spread_in_decades": 1.7, "rate_over_that_with_D_for_every_moving_H": 1.9}, "reverse at 125 °C": {"log10_per_second": {"HSE06": 8.8, "HISS": 9.5, "r²SCAN": 7.6}, "spread_in_decades": 1.9, "rate_over_that_with_D_for_every_moving_H": 1.9}, "reverse at 400 °C": {"log10_per_second": {"HSE06": 10.7, "HISS": 11.1, "r²SCAN": 10.0}, "spread_in_decades": 1.1, "rate_over_that_with_D_for_every_moving_H": 1.8}}, "electrons_in_HSE06": {"gap of amorphous In₃GaZn₂O₈, eV": 2.26, "start": {"iao_charges": {"H261": -0.47, "H262": 0.32, "Zn53": 1.47, "Hf162": 1.48, "Hf145": 1.57, "O99": -0.93}, "localised orbitals over the valence edge of amorphous In₃GaZn₂O₈": [{"eV": 5.37, "spin": "both", "filling": 0.0, "largest_shares": {"Hf145": 0.09, "Hf162": 0.07, "H261": 0.03, "Hf151": 0.03}}]}, "top": {"iao_charges": {"H261": -0.18, "H262": 0.14, "Zn53": 1.49, "Hf162": 1.51, "Hf145": 1.58, "O99": -1.0}}, "end": {"iao_charges": {"H261": -0.01, "H262": 0.04, "Zn53": 1.5, "Hf162": 1.55, "Hf145": 1.58, "O99": -0.97}}}, "ends_in_HSE06": {"start": [{"atom": "H261", "bonds_angstrom": {"Zn53": 1.687, "Hf162": 2.144}, "bond_angles_degrees": [164.6]}, {"atom": "H262", "bonds_angstrom": {"O99": 0.974}}, {"atom": "Zn53", "bonds_angstrom": {"H261": 1.687, "O110": 1.894, "O94": 1.931, "O67": 1.99}, "bond_angles_degrees": [87.1, 102.2, 107.4, 110.1, 117.3, 125.1]}, {"atom": "Hf162", "bonds_angstrom": {"O256": 2.034, "O106": 2.038, "O125": 2.049, "O247": 2.056, "O219": 2.084, "H261": 2.144}}, {"atom": "Hf145", "bonds_angstrom": {"O258": 2.019, "O184": 2.046, "O224": 2.054, "O225": 2.079, "O219": 2.113, "O67": 2.339}}, {"atom": "O99", "bonds_angstrom": {"H262": 0.974, "Zn46": 1.979, "Hf148": 2.14}, "bond_angles_degrees": [103.5, 113.4, 137.4]}], "end": [{"atom": "H261", "bonds_angstrom": {"H262": 0.75}}, {"atom": "H262", "bonds_angstrom": {"H261": 0.75}}, {"atom": "Zn53", "bonds_angstrom": {"O110": 1.86, "O94": 1.931, "O67": 2.027, "O186": 2.094}, "bond_angles_degrees": [85.1, 87.5, 108.6, 109.1, 113.9, 147.4]}, {"atom": "Hf162", "bonds_angstrom": {"O256": 2.006, "O125": 2.055, "O247": 2.071, "O219": 2.096, "O106": 2.206, "O99": 2.29}}, {"atom": "Hf145", "bonds_angstrom": {"O258": 2.024, "O184": 2.041, "O224": 2.053, "O219": 2.085, "O225": 2.091, "O67": 2.295}}, {"atom": "O99", "bonds_angstrom": {"Zn46": 2.024, "Hf148": 2.155, "Hf162": 2.29, "Hf149": 2.402}, "bond_angles_degrees": [86.5, 90.5, 107.8, 109.9, 114.0, 133.3]}]}, "near_atoms_in_HSE06_angstrom": {"start": {"H262": [-0.61, -0.22, 0.19], "H261": [0.82, 0.15, -0.3], "O99": [-1.56, -0.38, 0.34], "Zn53": [0.53, 1.73, 0.2], "Hf162": [0.99, -1.66, -1.44], "O125": [1.41, -2.25, 0.48], "Zn46": [-1.57, -1.56, 1.93], "Hf148": [-2.84, 1.09, -0.54], "O94": [-0.59, 2.63, -1.09], "O247": [-0.32, -1.0, -2.87], "O110": [0.54, 2.07, 2.06], "O219": [2.16, -0.34, -2.54], "O98": [-2.12, 2.39, 0.87], "O96": [-0.05, -0.99, 3.07], "Zn49": [-0.54, 0.86, 3.04], "O67": [2.06, 2.72, -0.6], "O256": [-0.4, -3.11, -1.15], "In39": [3.08, -1.47, 1.54], "O238": [-1.5, -3.31, 1.14], "O225": [3.83, -0.1, 0.03], "Hf145": [3.4, 1.09, -1.62], "Hf149": [-2.43, -3.07, -0.79], "O108": [-3.39, -1.33, -1.51], "Hf141": [0.88, 3.35, -2.36], "Hf166": [0.94, 0.2, -4.15], "O106": [2.05, -3.32, -1.98], "O74": [-4.54, 0.33, 0.1], "Hf169": [-1.93, 4.12, -0.54], "O184": [2.56, 2.32, -3.02], "O186": [-0.43, 5.0, 0.53], "Zn44": [0.43, 4.21, 2.14], "O258": [4.94, 0.01, -2.34], "O224": [4.58, 2.71, -1.15], "O194": [3.45, -1.32, -5.27], "O87": [1.57, -3.42, -5.09], "O77": [0.74, 4.85, 5.41], "Hf177": [4.03, -2.75, -6.77], "O252": [2.76, -1.24, -7.72], "O201": [-1.72, 0.15, -8.71], "Hf159": [-2.92, 4.78, -6.9], "Hf172": [-4.47, 0.02, -8.13], "O214": [-5.07, -3.65, -7.56], "Hf178": [2.79, 0.63, -9.64]}, "top, those over 0.1 Å from the start": {"H262": [0.0, 0.0, 0.0], "H261": [0.81, 0.23, -0.13], "O99": [-1.39, -0.48, 0.12], "Zn53": [0.31, 2.2, 0.39], "Hf162": [0.9, -1.69, -1.37], "Zn46": [-1.47, -1.46, 1.79], "Hf148": [-2.69, 0.94, -0.55], "O110": [0.56, 2.11, 2.22], "O219": [2.05, -0.25, -2.34], "O98": [-2.03, 2.33, 0.86], "O186": [-0.36, 4.86, 0.51], "Zn44": [0.49, 4.35, 2.32], "O194": [3.23, -1.17, -4.98], "O87": [1.7, -3.4, -5.22], "Hf177": [3.49, -2.82, -6.3], "O252": [2.52, -1.29, -7.46], "Hf172": [-4.68, -0.12, -8.04], "O214": [-4.68, -3.97, -7.53]}, "end, those over 0.1 Å from the start": {"H262": [0.89, 0.08, 0.74], "H261": [1.21, 0.59, 0.29], "O99": [-1.24, -0.9, -0.19], "Zn53": [0.35, 2.85, 0.57], "Hf162": [0.66, -1.65, -1.23], "O125": [1.35, -2.25, 0.61], "Zn46": [-1.43, -1.52, 1.73], "Hf148": [-2.57, 0.76, -0.55], "O247": [-0.36, -1.1, -2.95], "O110": [0.59, 2.35, 2.34], "O219": [1.92, -0.23, -2.12], "O98": [-1.91, 1.69, 1.17], "O96": [-0.02, -0.88, 2.94], "Zn49": [-0.69, 0.96, 2.69], "O256": [-0.41, -3.34, -1.2], "O225": [3.93, -0.07, 0.09], "Hf145": [3.36, 1.14, -1.51], "Hf149": [-2.39, -2.92, -0.79], "O108": [-3.42, -1.21, -1.55], "Hf166": [1.06, 0.09, -4.06], "O106": [1.97, -3.28, -1.91], "O74": [-4.42, 0.31, 0.12], "Hf169": [-1.96, 4.22, -0.71], "O186": [-0.38, 4.81, 0.53], "Zn44": [0.67, 4.52, 2.89], "O194": [3.13, -1.13, -4.89], "O87": [1.65, -3.4, -5.16], "O77": [0.86, 4.92, 5.01], "Hf177": [3.41, -2.82, -6.24], "O252": [2.48, -1.29, -7.4], "Hf159": [-3.01, 4.87, -6.9], "Hf172": [-4.71, -0.11, -8.02], "O214": [-4.7, -3.94, -7.53]}}, "other_routes_in_r²SCAN": ["Its top lies 0.10 eV over the given one's."], "run_times": ["r²SCAN relaxation in our DFT code (260 atoms): 135 s on 16 vCPUs (AMD EPYC).", "r²SCAN single point with a search for lower states in our DFT code, 4 runs (260 to 261 atoms): 209 to 342 s each on 32 vCPUs (AMD EPYC, Intel Xeon).", "sketches of the reaction's routes from a model of springs: 5 s on 2 vCPUs (AMD EPYC).", "searches for saddles and their ends with a learned potential, and not DFT (261 atoms): 72 s on one shared H100.", "r²SCAN single point in our DFT code, 4 runs (261 atoms): 67 to 239 s each on 16 vCPUs (AMD EPYC, Intel Xeon).", "r²SCAN relaxation of a reaction's end in our DFT code, 10 runs (261 atoms): 148 to 435 s each on 16 vCPUs (AMD EPYC, Intel Xeon).", "r²SCAN elastic band in our DFT code, 3 runs (261 atoms): 656 to 1,917 s each on 32 vCPUs (AMD EPYC, Intel Xeon).", "HSE06 relaxation in our DFT code (260 atoms): 35 s on one H200.", "HSE06 single point with a search for lower states in our DFT code (260 atoms): 1,199 s on 32 vCPUs (AMD EPYC).", "HSE06 relaxation of a reaction's end in our DFT code, 2 runs (261 atoms): 22 to 23 s each on one H200.", "HSE06 elastic band in our DFT code (261 atoms): 173 s on one H200.", "HSE06 single point with a search for lower states in our DFT code, 3 runs (261 atoms): 58 to 63 s each on one H200.", "HISS single point with a search for lower states in our DFT code, 3 runs (261 atoms): 77 to 89 s each on one H200.", "HISS single point with a search for lower states in our DFT code (260 atoms): 1,479 s on 32 vCPUs (AMD EPYC).", "r²SCAN displacements of hydrogen in our DFT code, 3 runs (261 atoms): 385 to 892 s each on 16 vCPUs (AMD EPYC, Intel Xeon)."]}